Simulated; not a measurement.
{"formula": "Ca2Ni3Ga2", "space_group": "C2/m", "property": "orbital make-up of the electronic states", "method": {"name": "r²SCAN, with Löwdin's projections of the states", "program": "our DFT code", "known_error": "In our tests on 61 crystals, our DFT code and VASP agreed within 0.05 eV on a centre and 1 point on a share nine times in ten, but another choice of orbitals often changes a share by 10 to 60% of itself, and typically moves a centre by 0.1 eV, or by 0.3 for an early metal's d and 0.7 for a metal's p."}, "notes": ["Our DFT code projects the states on free atoms' orbitals, made orthogonal by Löwdin's method, and our own script averages over energy, so counts and shares are approximate.", "A shell's centre is the mean energy of the middle 80% of its filled states, over all its element's atoms, and its marks are the means around their 10% and 90% points. Its count includes its share of the bonds, so a formally empty shell has one too.", "Energies are from the Fermi level, and states are counted down to −12 eV, or −17 for Ga 4s and Ga 4p. A shell may have gaps between its marks, so its centre is a mean and needn't be a level. Weight in a distant band can pull a mark far out, and the centre too.", "Densities of states are of both spins, and are converged to about 5%, except beside narrow peaks and in dips. Those at the Fermi level are averaged over about 0.1 eV, so beside a steep edge they take in its tail.", "The rest of the states lies in shells that aren't named, such as most elements' outer s, or in no orbital, as between the atoms. Most metals' empty p shells aren't projected on, so their neighbours' counts and shares take in part of that weight.", "The empty d shell of Ca is projected on for the shares, and not for the counts.", "The d shell of Ca is wide enough to take in part of the neighbours' states, so its weight at the Fermi level can be too high."], "values": {"filled_shells": {"Ni 3d": {"electrons_per_atom": 9.0, "centre_eV": -1.68, "lower_mark_eV": -2.9, "upper_mark_eV": -0.8}, "Ga 4s": {"electrons_per_atom": 1.4, "centre_eV": -6.87, "lower_mark_eV": -8.8, "upper_mark_eV": -2.5}, "Ga 4p": {"electrons_per_atom": 2.8, "centre_eV": -2.83, "lower_mark_eV": -5.5, "upper_mark_eV": -0.6}}, "states_at_the_fermi_level_per_eV_per_atom": 0.53, "mean_states_per_eV_per_atom_in_ranges_from_the_fermi_level": {"−1.5 to 0 eV": 1.34, "−0.3 to 0 eV": 0.49, "0 to 0.3 eV": 0.52, "0 to 1.5 eV": 0.54}, "shares_at_the_fermi_level_percent": {"Ni 3d": 43, "Ga 4p": 26, "Ca 3d": 15, "Ga 4s": 3, "the rest": 12}, "states_at_the_fermi_level_per_eV_per_atom_of_its_element": {"Ca 3d": 0.28, "Ni 3d": 0.54, "Ga 4s": 0.061, "Ga 4p": 0.48}}, "structure": {"cell": {"a": 10.761, "b": 3.927, "c": 6.704, "beta": 117.79}, "sites": [["Ca", "4i", 0.3591, 0, 0.2536], ["Ni", "2a", 0, 0, 0], ["Ni", "4i", 0.161, 0, 0.4284], ["Ga", "4i", 0.3769, 0, 0.7873]], "relaxed_in": "r²SCAN", "starting_structure": "a calculated one from the Alexandria database"}, "ground_state": {"method": "r²SCAN", "program": "our DFT code", "energy_above_hull_meV_per_atom": 83, "magnetic_order": "none"}, "notes_on_the_results": {"notes": ["Within 1.5 eV of the Fermi level the density of states, per eV and atom and averaged over about 0.1 eV, is highest (2.79) at −1.45 eV. It stays above half of that from −2.28 to −1.27 eV, which reaches beyond those 1.5 eV. Within 1.5 eV of the Fermi level it is lowest (0.47) at −0.20 eV."]}, "run_times": {"this_property": ["Our DFT code, r²SCAN single point with density of states, 2 runs (7 atoms, 10×10×10 k-mesh, 18×18×18 k-mesh for the density of states): 2.0 to 2.1 min each on 16 vCPUs (Intel Xeon).", "Of these, the runs added for the analysis of the shells (methods run: r²SCAN) used 33 vCPU-minutes.", "Of these, the runs added for the analysis of the Fermi level (methods run: r²SCAN) used 33 vCPU-minutes.", "A calculation may also rest on runs that weren't added for it."]}}